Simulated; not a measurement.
{"formula": "BaZnAsF", "space_group": "P4/nmm", "property": "point defect", "of": {"defect": "Ba vacancy"}, "method": {"name": "HSE06 supercell at one k-point, with the atoms held where r²SCAN left them after a search in PBEsol, and corrected for its size", "program": "VASP 6.6.1, with our DFT code for the band gap and the permittivities, and pydefect 0.10.1 for the correction"}, "notes": ["Charges from +2 to −2 were calculated, in a supercell of 48 atoms whose images lie 9.5 Å apart. There, at one mean-value k-point, away from Γ, VASP relaxed 21 defect structures with PBEsol, and then, with r²SCAN, the best at each charge that the defect held. A relaxation stops, often at its first step in the second functional, once it is predicted to gain under 4 meV more in the first or 8 meV in the second, and that gain is counted. One that runs out of steps may have up to 50 meV left. The size correction (after Kumagai and Oba) uses a static permittivity of 13.5 to 17.8 by axis.", "A shallow level's depth isn't the hybrid's own, since the model takes its mass and permittivity from the study in r²SCAN."], "caution": "Some of these results are doubtful; see the notes after them.", "values": {"host_band_gap_eV": 1.01, "stable_charges": [0, -1, -2], "transition_levels": [{"charges": "0/-1", "above_valence_band_eV": 0.04, "below_conduction_band_eV": 0.97, "kind": "shallow acceptor"}, {"charges": "-1/-2", "above_valence_band_eV": 0.15, "below_conduction_band_eV": 0.86, "kind": "shallow acceptor"}]}, "structure": {"origin_choice": 2, "cell": {"a": 4.234, "c": 9.566}, "sites": [["Ba", "2c", 0.25, 0.25, 0.3366], ["Zn", "2a", 0.75, 0.25, 0], ["As", "2c", 0.25, 0.25, 0.8455], ["F", "2b", 0.75, 0.25, 0.5]], "relaxed_in": "r²SCAN", "starting_structure": "a calculated one from the Materials Project"}, "ground_state": {"method": "r²SCAN", "program": "our DFT code", "energy_above_hull_meV_per_atom": 0, "magnetic_order": "none"}, "notes_on_the_results": {"notes": ["VASP then ran HSE06 on two of the defect's structures and on the perfect cell, with the atoms held. Those are the states that were stable in r²SCAN or might become so, and the hybrid hasn't tested any other charge. The valence-band top is the perfect cell's highest level, moved by r²SCAN's step from its k-point to the true top, and the gap of 1.0 eV is HSE06's by our DFT code.", "As the Fermi level rises through the gap, the defect's charge goes from 0 to −1, then −2. (0/−1) is shallow: no deeper state of its hole was found, and a hydrogen-like model with a calculated band mass of 0.74 free-electron masses binds it by roughly 0.038 eV. (−1/−2) is shallow: no deeper state of its hole was found, and a hydrogen-like model with a calculated band mass of 0.74 free-electron masses binds it by roughly 0.15 eV. No positive state was found to be stable in the gap.", "Counting from the valence-band top, the study from r²SCAN's energies, in the same gap, has (0/−1) shallow, about 0.038 eV from the valence-band top by a hydrogen-like model; (−1/−2) shallow, about 0.15 eV from the valence-band top by a hydrogen-like model.", "At a charge of −2, its 4 nearest F (at first 2.63 Å away) move about 0.3 Å outwards.", "In HSE06 some of the charge is in a band at a charge of −1, so that state is left out.", "At a charge of +2 at least one starting structure didn't settle, or rearranged the whole cell, and is left out. At a charge of 0 or above, the vacancy's holes can bond the anions around it in many ways. So further starting structures brought those anions together, or moved one towards the empty site. The most promising new structures, if any, were also relaxed in r²SCAN, and count where it finds them clearly lower. A still lower one isn't ruled out.", "These further numbers aren't settled. A state at a charge of −1 isn't counted, since some of the charge is in a band. If it is counted, then by HSE06's own states, at −1 and −2, (−1/−2) lies 0.28 eV above the valence-band top. The energy of so spread a hole depends on the cell. At its one k-point, the perfect crystal's highest filled level lies 0.16 eV below the valence-band top, and the hole gains up to 0.13 eV by exchange with itself.", "The remaining notes are on the crystal's structure and ground state.", "At its size, the gap in r²SCAN is typically 20 to 40% too narrow, by our tests, and can be under half the real one."], "on_the_method": {"known_error": "This sort of defect wasn't checked systematically, but donors' levels deeper than 0.1 eV were 0.3 eV from measured ones on average, and anion vacancies' 0.5 eV."}}, "run_times": {"this_property": ["Our DFT code, r²SCAN single point (8 atoms, 64 k-points): 8 s on 4 vCPUs (AMD EPYC).", "Our DFT code, HSE06 single point (8 atoms, 147 k-points): 38 s on 16 vCPUs (AMD EPYC).", "Our DFT code, r²SCAN single point with band energies (8 atoms, 147 k-points, bands at 4 k-points): 7 s on 4 vCPUs (AMD EPYC).", "Our DFT code, r²SCAN DFPT Γ-point phonons, permittivity and Born charges with their ground state (8 atoms, 256 k-points, further k-points of its own for the field's response): 78 s on 16 vCPUs (AMD EPYC).", "pydefect, finite-size charge corrections, 17 runs: 2 to 3 s each on 4 vCPUs, summing to 39 s.", "Its runs, timed or not, include those on the perfect crystal, and the semilocal search for the defect's structures."]}}